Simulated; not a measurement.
{"material": "Lu on CdZnTe₂(001)", "family": "semiconductors under one contact", "design": {"semiconductor": "CdZnTe2", "face": "(001)", "contact": "Lu"}, "name": "Lu on CdZnTe₂(001)", "semiconductor": "CdZnTe2", "semiconductor_face": "(001)", "contact": "Lu", "contact_structure": "hcp", "contact_space_group": "P6_3/mmc", "spin": "none, so any magnetic order is left out", "terminating_element": null, "segregated_element": null, "method": "Periodic cells of alternating semiconductor and contact, each with two interfaces and its own orientation of the contact, which takes the strain. The learned potential PET-MAD chose each cell's endings and arrangement. Our DFT code then relaxed all but the semiconductor's middle in r²SCAN (PAW, 480 eV). A barrier joins r²SCAN's Fermi level to the bulk's HSE06 band edges through the electrostatic potential in that middle, with spin–orbit coupling in the valence edge. It and the interface energy are means of the cell's two interfaces. The interface energy is against the bulk semiconductor and the strained contact, whose strain energy is the learned potential's, at the chemical potentials given, which are in the middle of any range that is left free, and against the pure element for any added atoms. That with no reservoir has each cell at the potentials that favour it least, of those that the two crystals allow with the difference between the two mixed elements held as given. A relaxation has settled once its forces are under 0.12 eV/Å and the next step promises under 0.03 eV, or once they are under 0.35 eV/Å and two steps have gained under 0.03 eV.", "check_against_measurements": {"summary": "The calculated electron barriers were compared with 84 published values, for cleanly laid metals and a few silicides on 16 semiconductors, and their difference between two semiconductors under one contact was 0.42 eV off (root mean square), or 0.38 eV without two partly finished cases. Diamond, SiC, GaN and ZnO were then set aside, as their barriers had been 0.6 to 1.2 eV off in separate checks of changing the contact, and on the other eleven it was 0.30 eV off, against 0.58 eV for predicting none, with barriers that were 0.16 eV too low on average, and nearly 0.4 eV on ZnS, ZnTe and CdTe. The difference between two contacts on one III–V crystal was worse than predicting none, and so was that between two nitrides or other such compounds on Si or Ge. On Ge, counting a later comparison, six of the seven contacts that were calculated under 0.35 eV measure 0.49 to 0.60. The ordered alloys, InAs, GaSb, AlSb, AlP, BP, BAs, BeTe, CdSe, the polar faces of CdS, compound contacts on any of these but Si and Ge, hole barriers, interface energies and the effect of changing the face are unchecked.", "properties": {"electron barrier": {"bar": "missed, with an error in a change of 0.42 eV, against a bar of 0.40 and 1.50 for predicting no change, once two partly finished cases are counted", "least_change_taken_as_resolved": "0.45 eV"}}, "failed": {"a barrier's change between two contacts on one III–V crystal": "an error in a change of 0.22 eV, against a bar of 0.40 and 0.17 for predicting no change", "a barrier's change between two nitrides or other such compounds on Si or Ge": "an error in a change of 0.36 eV, against a bar of 0.40 and 0.26 for predicting no change"}}, "known_limit": "Where our DFT code holds a lanthanide's 4f shell in the core, it uses pslibrary's PAW files with an added f projector. That projector was set by agreement with VASP, so a repeat in VASP isn't wholly independent.", "notes": ["the 4f electrons of Lu are held in the core, as for a trivalent atom", "every interface is clean and at 0 K; the search lets the outer 3 to 4 Å of each crystal mix, which for a reactive metal can take up most or all of the contact, as that may be only 11 Å thick", "the search is short and can miss the lowest arrangement, and the barriers have no image lowering or band bending", "the k-mesh is shifted to leave out the zone's centre, so states at a band's very edge aren't sampled; a negative barrier means that the Fermi level lies in the band, and its size is rough", "VASP supplied the band edges' small steps from the k-mesh to the true extrema, and the spin–orbit shift", "the two mixed elements' chemical potentials differ as the energies of formation of CdTe and ZnTe do, or as nearly as the contact allows", "CdZnTe₂ is an ordered crystal, which stands for the alloy with equal parts", "a parent compound's calculated gap is 0.2 to 0.4 eV too narrow, so this crystal's is probably narrower than the real alloy's"], "caution": "Some of these results are doubtful; see the notes after them.", "electron_barrier_eV": 0.28, "hole_barrier_eV": 1.2, "hse06_band_gap_eV": 1.48, "interface_energy_J_per_m2": -1.43, "interface_energy_with_no_reservoir_J_per_m2": -1.06, "values_are": "means over the cells", "cells_without_a_result": 0, "barrier_standard_error_eV": 0.11, "barrier_standard_error_is": "from these cells' scatter", "chemical_potentials_against_the_elements_eV": {"Cd": -0.56, "Zn": -0.56, "Te": -0.56, "Lu": 0.0}, "cells": [{"contact_face": "(0001)", "contact_strains_percent": [-0.1, -6.8], "area_angstrom2": 119.8, "formula": "Cd24Lu58Te58Zn24", "electron_barrier_eV": 0.35, "hole_barrier_eV": 1.12, "interface_energy_J_per_m2": -1.45, "k_mesh": [4, 2, 1], "largest_force_eV_per_angstrom": 0.048, "relaxation_settled": true, "thickest_mixed_layer_angstrom": 4.6, "contact_atoms": 58, "contact_atoms_over_3.6_angstrom_from_the_semiconductors": 15, "structure_from_the_learned_potential": {"lattice_angstrom": [[4.468, 8.936, 0.0], [-8.936, 8.936, 0.0], [2.528, -5.248, 40.749]], "species": ["Lu", "Lu", "Lu", "Lu", "Lu", "Lu", "Lu", "Lu", "Lu", "Lu", "Lu", "Lu", "Te", "Te", "Te", "Te", "Lu", "Te", "Cd", "Lu", "Lu", "Lu", "Lu", "Lu", "Lu", "Te", "Cd", "Te", "Cd", "Lu", "Cd", "Te", "Cd", "Lu", "Lu", "Cd", "Te", "Te", "Te", "Te", "Te", "Te", "Zn", "Zn", "Zn", "Zn", "Zn", "Zn", "Te", "Te", "Te", "Te", "Te", "Te", "Cd", "Cd", "Cd", "Cd", "Cd", "Cd", "Te", "Te", "Te", "Te", "Te", "Te", "Zn", "Zn", "Zn", "Zn", "Zn", "Zn", "Te", "Te", "Te", "Te", "Te", "Te", "Cd", "Cd", "Cd", "Cd", "Cd", "Cd", "Te", "Te", "Te", "Te", "Te", "Te", "Zn", "Zn", "Zn", "Zn", "Zn", "Zn", "Te", "Te", "Te", "Te", "Te", "Te", "Cd", "Cd", "Cd", "Cd", "Cd", "Cd", "Te", "Te", "Te", "Te", "Te", "Te", "Zn", "Lu", "Lu", "Lu", "Zn", "Te", "Zn", "Zn", "Te", "Te", "Te", "Te", "Te", "Lu", "Lu", "Lu", "Lu", "Lu", "Lu", "Lu", "Lu", "Lu", "Zn", "Te", "Te", "Zn", "Lu", "Lu", "Lu", "Lu", "Lu", "Lu", "Lu", "Lu", "Lu", "Lu", "Lu", "Lu", "Lu", "Lu", "Lu", "Lu", "Lu", "Lu", "Lu", "Lu", "Lu", "Lu", "Lu", "Lu"], "cartesian_positions_angstrom": [[-0.437, 9.12, -17.406], [-2.292, 12.401, -17.67], [-4.194, 15.204, -17.286], [-3.41, 3.231, -16.988], [-1.56, 0.332, -17.19], [-3.733, 9.397, -17.474], [-5.229, 6.365, -17.305], [-0.038, 3.309, -17.209], [-5.663, 12.237, -17.251], [-7.129, 9.22, -17.054], [1.466, 6.301, -16.792], [-1.893, 6.302, -17.272], [-1.271, 10.953, -15.144], [-3.617, 5.479, -14.872], [-1.669, 2.115, -14.545], [-6.886, 6.837, -14.784], [-3.715, 13.01, -14.592], [-4.984, 10.223, -14.802], [2.468, 5.342, -13.957], [0.774, 8.67, -14.303], [-5.002, 16.957, -14.237], [-7.543, 11.424, -14.254], [-2.659, 8.3, -14.418], [-0.69, 5.309, -14.151], [0.294, 12.217, -12.949], [-7.939, 9.475, -12.091], [-0.908, 7.735, -11.908], [-2.353, 12.945, -11.951], [2.068, 7.357, -11.742], [-5.186, 13.257, -11.182], [-3.859, 7.79, -11.753], [-2.094, 4.614, -11.474], [0.768, 4.03, -11.541], [-6.74, 6.906, -11.49], [2.695, 10.517, -11.303], [-2.218, 10.086, -10.801], [-4.522, 15.558, -9.463], [-4.599, 11.048, -9.339], [0.212, 11.045, -9.472], [0.224, 6.791, -9.37], [-4.795, 6.676, -9.253], [0.049, 2.32, -9.11], [-4.447, 4.346, -7.884], [-4.485, 8.838, -7.765], [-4.447, 13.31, -7.821], [0.006, 0.022, -7.772], [-0.018, 4.604, -7.803], [0.022, 8.915, -7.848], [-2.234, 13.403, -6.376], [-6.702, 8.936, -6.376], [2.234, 4.468, -6.376], [2.234, 8.936, -6.376], [-2.234, 4.468, -6.376], [-2.234, 8.936, -6.376], [-2.234, 11.169, -4.653], [-6.702, 6.702, -4.653], [-6.702, 11.169, -4.653], [2.234, 6.702, -4.653], [-2.234, 2.234, -4.653], [-2.234, 6.702, -4.653], [0.0, 11.169, -2.929], [-4.468, 6.702, -2.929], [-4.468, 11.169, -2.929], [-4.468, 15.637, -2.929], [0.0, 2.234, -2.929], [0.0, 6.702, -2.929], [-4.468, 4.468, -1.464], [-4.468, 8.936, -1.464], [-4.468, 13.403, -1.464], [0.0, 0.0, -1.464], [0.0, 4.468, -1.464], [0.0, 8.936, -1.464], [-2.234, 13.403, 0.0], [-6.702, 8.936, 0.0], [2.234, 4.468, 0.0], [2.234, 8.936, 0.0], [-2.234, 4.468, 0.0], [-2.234, 8.936, 0.0], [-2.234, 11.169, 1.724], [-6.702, 6.702, 1.724], [-6.702, 11.169, 1.724], [2.234, 6.702, 1.724], [-2.234, 2.234, 1.724], [-2.234, 6.702, 1.724], [0.0, 11.169, 3.447], [-4.468, 6.702, 3.447], [-4.468, 11.169, 3.447], [-4.468, 15.637, 3.447], [0.0, 2.234, 3.447], [0.0, 6.702, 3.447], [-4.468, 4.468, 4.912], [-4.468, 8.936, 4.912], [-4.468, 13.403, 4.912], [0.0, 0.0, 4.912], [0.0, 4.468, 4.912], [0.0, 8.936, 4.912], [-2.234, 13.403, 6.376], [-6.702, 8.936, 6.376], [2.234, 4.468, 6.376], [2.234, 8.936, 6.376], [-2.234, 4.468, 6.376], [-2.234, 8.936, 6.376], [-2.125, 11.167, 8.076], [-6.848, 6.723, 8.051], [-6.536, 11.185, 8.033], [2.174, 6.715, 8.155], [-2.376, 2.236, 8.079], [-2.116, 6.686, 8.111], [0.023, 2.181, 9.548], [-4.524, 15.446, 9.831], [-4.505, 6.551, 9.681], [-4.329, 11.239, 9.834], [-0.043, 11.094, 10.04], [-0.039, 6.534, 10.053], [-4.093, 8.844, 10.744], [-8.54, 8.876, 11.483], [-0.95, 13.335, 11.762], [-0.038, 4.105, 11.87], [-3.898, 12.368, 12.474], [-6.782, 11.05, 12.587], [-0.126, 7.708, 12.635], [-0.165, 10.441, 12.815], [-6.595, 6.949, 12.812], [-2.771, 5.164, 12.8], [2.398, 5.783, 13.073], [-1.564, 1.538, 12.893], [-3.154, 9.272, 13.251], [-5.835, 9.191, 14.645], [2.136, 8.225, 14.71], [-3.996, 14.596, 14.791], [-2.202, 11.765, 14.927], [1.321, 11.859, 15.011], [-4.763, 5.863, 15.067], [0.419, 2.641, 15.163], [-1.041, 5.807, 15.094], [-0.747, 9.016, 15.286], [1.843, 5.505, 15.803], [-5.243, 11.964, 15.765], [-8.505, 8.508, 15.732], [-3.424, 8.448, 15.909], [-6.462, 7.061, 17.763], [0.345, 7.01, 17.854], [-0.225, 12.86, 17.815], [1.672, 9.968, 17.782], [-1.262, 3.934, 17.821], [3.569, 6.951, 18.029], [-3.024, 6.802, 17.954], [-4.915, 9.962, 18.05], [-3.458, 13.065, 18.04], [2.06, 3.957, 18.155], [-1.716, 9.99, 18.089], [0.582, 1.058, 18.288], [1.484, 11.962, 20.666], [3.301, 8.859, 20.83], [-3.702, 14.933, 20.816], [-1.838, 11.936, 20.784], [0.003, 9.044, 20.59], [1.925, 5.901, 20.746], [-5.129, 11.826, 20.796], [-3.34, 8.875, 20.803], [-1.446, 5.972, 20.603], [0.338, 2.965, 20.76], [-6.622, 8.917, 20.814], [-4.85, 5.911, 20.694]]}, "structure_relaxed_in_r2scan": {"lattice_angstrom": [[4.468, 8.936, 0.0], [-8.936, 8.936, 0.0], [2.552, -5.174, 40.835]], "species": ["Lu", "Lu", "Lu", "Lu", "Lu", "Lu", "Lu", "Lu", "Lu", "Lu", "Lu", "Lu", "Te", "Te", "Te", "Te", "Lu", "Te", "Cd", "Lu", "Lu", "Lu", "Lu", "Lu", "Lu", "Te", "Cd", "Te", "Cd", "Lu", "Cd", "Te", "Cd", "Lu", "Lu", "Cd", "Te", "Te", "Te", "Te", "Te", "Te", "Zn", "Zn", "Zn", "Zn", "Zn", "Zn", "Te", "Te", "Te", "Te", "Te", "Te", "Cd", "Cd", "Cd", "Cd", "Cd", "Cd", "Te", "Te", "Te", "Te", "Te", "Te", "Zn", "Zn", "Zn", "Zn", "Zn", "Zn", "Te", "Te", "Te", "Te", "Te", "Te", "Cd", "Cd", "Cd", "Cd", "Cd", "Cd", "Te", "Te", "Te", "Te", "Te", "Te", "Zn", "Zn", "Zn", "Zn", "Zn", "Zn", "Te", "Te", "Te", "Te", "Te", "Te", "Cd", "Cd", "Cd", "Cd", "Cd", "Cd", "Te", "Te", "Te", "Te", "Te", "Te", "Zn", "Lu", "Lu", "Lu", "Zn", "Te", "Zn", "Zn", "Te", "Te", "Te", "Te", "Te", "Lu", "Lu", "Lu", "Lu", "Lu", "Lu", "Lu", "Lu", "Lu", "Zn", "Te", "Te", "Zn", "Lu", "Lu", "Lu", "Lu", "Lu", "Lu", "Lu", "Lu", "Lu", "Lu", "Lu", "Lu", "Lu", "Lu", "Lu", "Lu", "Lu", "Lu", "Lu", "Lu", "Lu", "Lu", "Lu", "Lu"], "cartesian_positions_angstrom": [[-0.471, 9.06, -17.424], [-2.352, 12.326, -17.68], [-4.195, 15.144, -17.304], [-3.396, 3.146, -16.974], [-1.586, 0.247, -17.222], [-3.756, 9.302, -17.585], [-5.234, 6.292, -17.357], [-0.035, 3.237, -17.304], [-5.663, 12.206, -17.276], [-7.114, 9.183, -17.077], [1.446, 6.216, -16.768], [-1.926, 6.225, -17.338], [-1.274, 10.932, -15.183], [-3.601, 5.419, -14.908], [-1.648, 2.004, -14.62], [-6.855, 6.833, -14.837], [-3.701, 13.017, -14.569], [-4.977, 10.231, -14.91], [2.492, 5.326, -13.923], [0.779, 8.63, -14.326], [-4.964, 16.921, -14.204], [-7.568, 11.423, -14.328], [-2.699, 8.268, -14.483], [-0.692, 5.335, -14.13], [0.266, 12.128, -12.942], [-7.879, 9.489, -12.13], [-0.912, 7.889, -11.937], [-2.334, 12.952, -11.918], [2.056, 7.363, -11.773], [-5.138, 13.384, -11.173], [-3.822, 7.896, -11.761], [-2.065, 4.538, -11.54], [0.825, 3.976, -11.545], [-6.67, 6.911, -11.547], [2.716, 10.459, -11.353], [-2.242, 10.07, -10.598], [-4.44, 15.615, -9.428], [-4.674, 11.124, -9.328], [0.24, 11.084, -9.449], [0.191, 6.784, -9.403], [-4.716, 6.689, -9.273], [0.011, 2.314, -9.111], [-4.443, 4.356, -7.896], [-4.493, 8.855, -7.794], [-4.44, 13.353, -7.825], [0.009, 0.05, -7.775], [-0.03, 4.602, -7.822], [0.033, 8.918, -7.877], [-2.234, 13.403, -6.376], [-6.702, 8.936, -6.376], [2.234, 4.468, -6.376], [2.234, 8.936, -6.376], [-2.234, 4.468, -6.376], [-2.234, 8.936, -6.376], [-2.234, 11.169, -4.653], [-6.702, 6.702, -4.653], [-6.702, 11.169, -4.653], [2.234, 6.702, -4.653], [-2.234, 2.234, -4.653], [-2.234, 6.702, -4.653], [0.0, 11.169, -2.929], [-4.468, 6.702, -2.929], [-4.468, 11.169, -2.929], [-4.468, 15.637, -2.929], [0.0, 2.234, -2.929], [0.0, 6.702, -2.929], [-4.468, 4.468, -1.464], [-4.468, 8.936, -1.464], [-4.468, 13.403, -1.464], [0.0, 0.0, -1.464], [0.0, 4.468, -1.464], [0.0, 8.936, -1.464], [-2.234, 13.403, 0.0], [-6.702, 8.936, 0.0], [2.234, 4.468, 0.0], [2.234, 8.936, 0.0], [-2.234, 4.468, 0.0], [-2.234, 8.936, 0.0], [-2.234, 11.169, 1.724], [-6.702, 6.702, 1.724], [-6.702, 11.169, 1.724], [2.234, 6.702, 1.724], [-2.234, 2.234, 1.724], [-2.234, 6.702, 1.724], [0.0, 11.169, 3.447], [-4.468, 6.702, 3.447], [-4.468, 11.169, 3.447], [-4.468, 15.637, 3.447], [0.0, 2.234, 3.447], [0.0, 6.702, 3.447], [-4.468, 4.468, 4.912], [-4.468, 8.936, 4.912], [-4.468, 13.403, 4.912], [0.0, 0.0, 4.912], [0.0, 4.468, 4.912], [0.0, 8.936, 4.912], [-2.234, 13.403, 6.376], [-6.702, 8.936, 6.376], [2.234, 4.468, 6.376], [2.234, 8.936, 6.376], [-2.234, 4.468, 6.376], [-2.234, 8.936, 6.376], [-2.083, 11.162, 8.075], [-6.866, 6.724, 8.071], [-6.537, 11.182, 8.034], [2.146, 6.718, 8.184], [-2.424, 2.236, 8.084], [-2.141, 6.679, 8.145], [0.005, 2.226, 9.502], [-4.542, 15.426, 9.836], [-4.537, 6.533, 9.699], [-4.31, 11.237, 9.782], [-0.033, 11.102, 10.057], [-0.049, 6.582, 10.09], [-4.109, 8.849, 10.714], [-8.483, 8.915, 11.379], [-0.942, 13.292, 11.848], [-0.062, 4.096, 11.865], [-3.903, 12.234, 12.492], [-6.73, 11.049, 12.5], [0.014, 7.725, 12.687], [-0.035, 10.385, 12.826], [-6.642, 6.912, 12.823], [-2.755, 5.222, 12.777], [2.206, 5.706, 13.188], [-1.462, 1.505, 12.904], [-3.079, 9.301, 13.205], [-5.768, 9.241, 14.535], [2.218, 8.258, 14.771], [-4.115, 14.567, 14.811], [-2.204, 11.768, 14.939], [1.367, 11.902, 14.949], [-4.692, 5.927, 15.041], [0.537, 2.659, 15.13], [-1.025, 5.803, 15.094], [-0.688, 9.055, 15.289], [1.81, 5.608, 15.937], [-5.239, 11.93, 15.766], [-8.327, 8.443, 15.768], [-3.363, 8.519, 15.898], [-6.479, 7.031, 17.839], [0.288, 7.016, 17.916], [-0.288, 12.875, 17.726], [1.604, 10.0, 17.805], [-1.246, 3.958, 17.827], [3.532, 6.987, 18.043], [-3.102, 6.809, 17.932], [-4.954, 9.963, 18.03], [-3.524, 13.058, 18.107], [2.076, 3.94, 18.166], [-1.771, 9.976, 18.138], [0.492, 1.076, 18.263], [1.448, 11.958, 20.646], [3.276, 8.872, 20.854], [-3.747, 14.943, 20.917], [-1.865, 11.94, 20.841], [-0.018, 9.028, 20.631], [1.909, 5.895, 20.792], [-5.16, 11.808, 20.83], [-3.4, 8.88, 20.86], [-1.477, 5.997, 20.61], [0.315, 2.972, 20.766], [-6.675, 8.932, 20.772], [-4.884, 5.894, 20.694]]}}, {"contact_face": "(10-10)", "contact_strains_percent": [6.8, -2.9], "area_angstrom2": 99.8, "formula": "Cd20Lu49Te48Zn20", "electron_barrier_eV": 0.06, "hole_barrier_eV": 1.42, "interface_energy_J_per_m2": -1.5, "rough_electron_barriers_at_the_semiconductors_upper_and_lower_faces_from_the_field_in_its_middle_eV": [0.27, -0.16], "depth_of_the_deepest_atom_whose_bonding_differs_from_the_bulks_angstrom": 3.6, "k_mesh": [4, 2, 1], "largest_force_eV_per_angstrom": 0.067, "relaxation_settled": true, "thickest_mixed_layer_angstrom": 5.9, "contact_atoms": 49, "contact_atoms_over_3.6_angstrom_from_the_semiconductors": 13, "structure_from_the_learned_potential": {"lattice_angstrom": [[4.468, 4.468, 0.0], [-13.403, 8.936, 0.0], [-1.43, -0.132, 40.651]], "species": ["Lu", "Lu", "Lu", "Lu", "Lu", "Lu", "Lu", "Lu", "Lu", "Lu", "Te", "Te", "Te", "Cd", "Lu", "Te", "Te", "Cd", "Lu", "Te", "Lu", "Lu", "Lu", "Cd", "Cd", "Cd", "Te", "Te", "Te", "Te", "Te", "Zn", "Zn", "Zn", "Zn", "Zn", "Te", "Te", "Te", "Te", "Te", "Cd", "Cd", "Cd", "Cd", "Cd", "Te", "Te", "Te", "Te", "Te", "Zn", "Zn", "Zn", "Zn", "Zn", "Te", "Te", "Te", "Te", "Te", "Cd", "Cd", "Cd", "Cd", "Cd", "Te", "Te", "Te", "Te", "Te", "Zn", "Zn", "Zn", "Zn", "Zn", "Te", "Te", "Te", "Te", "Te", "Cd", "Cd", "Cd", "Cd", "Cd", "Te", "Te", "Te", "Te", "Te", "Lu", "Zn", "Lu", "Lu", "Te", "Lu", "Zn", "Te", "Te", "Te", "Lu", "Zn", "Te", "Te", "Zn", "Lu", "Lu", "Lu", "Lu", "Lu", "Lu", "Lu", "Lu", "Zn", "Lu", "Te", "Lu", "Lu", "Lu", "Lu", "Lu", "Lu", "Lu", "Lu", "Lu", "Lu", "Lu", "Lu", "Lu", "Lu", "Lu", "Lu", "Lu", "Lu", "Lu", "Lu"], "cartesian_positions_angstrom": [[-1.524, 3.265, -16.636], [-3.981, 9.742, -16.106], [-11.466, 11.334, -16.668], [-7.321, 10.311, -15.978], [-4.728, 4.206, -16.099], [-2.549, 6.53, -15.553], [-9.966, 8.387, -16.34], [0.915, 5.375, -15.506], [-6.064, 7.22, -15.253], [4.209, 4.559, -15.579], [0.381, 2.774, -14.082], [-9.593, 10.548, -14.172], [-6.066, 9.368, -13.143], [-2.744, 9.18, -13.434], [-2.344, 3.567, -13.49], [-4.308, 5.81, -13.281], [-0.559, 6.663, -13.282], [-11.595, 7.961, -13.639], [-8.681, 7.647, -13.0], [2.94, 4.833, -12.479], [-11.15, 10.706, -11.688], [0.314, 4.593, -11.34], [-2.548, 6.622, -11.121], [-6.704, 5.277, -10.758], [-2.369, 3.382, -10.481], [-11.241, 7.56, -10.873], [-8.89, 6.814, -9.474], [0.218, 2.226, -9.4], [-9.071, 11.116, -9.477], [-0.188, 6.651, -9.172], [-4.683, 6.729, -9.205], [-8.894, 8.963, -7.861], [-4.467, 4.594, -7.698], [-4.511, 9.09, -7.855], [-0.009, -0.139, -7.839], [0.038, 4.355, -7.754], [-11.169, 8.936, -6.376], [-2.234, 8.936, -6.376], [-6.702, 8.936, -6.376], [2.234, 4.468, -6.376], [-2.234, 4.468, -6.376], [-6.702, 11.169, -4.653], [-2.234, 6.702, -4.653], [-6.702, 6.702, -4.653], [-11.169, 11.169, -4.653], [-2.234, 2.234, -4.653], [-8.936, 6.702, -2.929], [0.0, 6.702, -2.929], [-4.468, 6.702, -2.929], [-8.936, 11.169, -2.929], [0.0, 2.234, -2.929], [-8.936, 8.936, -1.464], [-4.468, 4.468, -1.464], [-4.468, 8.936, -1.464], [0.0, 0.0, -1.464], [0.0, 4.468, -1.464], [-11.169, 8.936, 0.0], [-2.234, 8.936, 0.0], [-6.702, 8.936, 0.0], [2.234, 4.468, 0.0], [-2.234, 4.468, 0.0], [-6.702, 11.169, 1.724], [-2.234, 6.702, 1.724], [-6.702, 6.702, 1.724], [-11.169, 11.169, 1.724], [-2.234, 2.234, 1.724], [-8.936, 6.702, 3.447], [0.0, 6.702, 3.447], [-4.468, 6.702, 3.447], [-8.936, 11.169, 3.447], [0.0, 2.234, 3.447], [-8.936, 8.936, 4.912], [-4.468, 4.468, 4.912], [-4.468, 8.936, 4.912], [0.0, 0.0, 4.912], [0.0, 4.468, 4.912], [-11.169, 8.936, 6.376], [-2.234, 8.936, 6.376], [-6.702, 8.936, 6.376], [2.234, 4.468, 6.376], [-2.234, 4.468, 6.376], [-6.858, 11.178, 8.009], [-2.289, 6.69, 8.062], [-6.692, 6.68, 8.09], [-11.172, 11.174, 8.061], [-2.133, 2.237, 8.169], [-9.07, 6.797, 9.65], [-4.444, 7.126, 9.839], [-8.98, 11.402, 9.917], [-0.052, 6.238, 9.795], [0.162, 1.886, 10.006], [-8.314, 8.994, 11.332], [-5.32, 9.274, 11.494], [-2.207, 7.15, 11.715], [0.212, 4.133, 11.937], [-2.838, 4.252, 11.913], [-12.867, 8.675, 12.403], [-1.736, 1.586, 12.254], [-7.02, 5.561, 12.592], [-10.069, 7.985, 13.673], [2.42, 3.082, 13.712], [-6.849, 8.282, 14.0], [-8.636, 10.548, 14.03], [-0.351, 6.187, 14.132], [-4.036, 7.197, 14.241], [0.054, 1.817, 14.364], [-5.267, 4.619, 15.027], [-2.215, 3.386, 14.653], [-3.894, 9.943, 15.491], [-6.949, 10.789, 16.33], [-10.917, 9.987, 16.106], [-9.286, 12.921, 16.148], [0.83, 4.407, 16.268], [-2.372, 6.271, 16.548], [-0.868, 2.186, 16.841], [-5.743, 7.415, 16.854], [-8.804, 8.063, 17.162], [-4.996, 9.81, 18.85], [-6.354, 4.455, 18.401], [-9.026, 10.786, 18.929], [0.981, 2.232, 19.103], [-3.278, 3.362, 17.996], [-10.996, 8.219, 19.401], [-7.254, 7.563, 19.73], [2.704, 4.916, 19.037], [-0.722, 5.389, 19.229], [-3.951, 6.532, 19.524], [-7.031, 10.227, 21.708], [-3.504, 9.094, 21.683], [-10.573, 10.524, 21.813], [-1.456, 2.89, 21.178], [-4.674, 3.733, 21.238], [-13.407, 8.787, 21.788], [-8.986, 7.671, 22.359], [1.088, 4.845, 22.048], [-2.244, 5.916, 22.332], [-5.736, 6.842, 22.493]]}, "structure_relaxed_in_r2scan": {"lattice_angstrom": [[4.468, 4.468, 0.0], [-13.403, 8.936, 0.0], [-1.313, -0.144, 40.835]], "species": ["Lu", "Lu", "Lu", "Lu", "Lu", "Lu", "Lu", "Lu", "Lu", "Lu", "Te", "Te", "Te", "Cd", "Lu", "Te", "Te", "Cd", "Lu", "Te", "Lu", "Lu", "Lu", "Cd", "Cd", "Cd", "Te", "Te", "Te", "Te", "Te", "Zn", "Zn", "Zn", "Zn", "Zn", "Te", "Te", "Te", "Te", "Te", "Cd", "Cd", "Cd", "Cd", "Cd", "Te", "Te", "Te", "Te", "Te", "Zn", "Zn", "Zn", "Zn", "Zn", "Te", "Te", "Te", "Te", "Te", "Cd", "Cd", "Cd", "Cd", "Cd", "Te", "Te", "Te", "Te", "Te", "Zn", "Zn", "Zn", "Zn", "Zn", "Te", "Te", "Te", "Te", "Te", "Cd", "Cd", "Cd", "Cd", "Cd", "Te", "Te", "Te", "Te", "Te", "Lu", "Zn", "Lu", "Lu", "Te", "Lu", "Zn", "Te", "Te", "Te", "Lu", "Zn", "Te", "Te", "Zn", "Lu", "Lu", "Lu", "Lu", "Lu", "Lu", "Lu", "Lu", "Zn", "Lu", "Te", "Lu", "Lu", "Lu", "Lu", "Lu", "Lu", "Lu", "Lu", "Lu", "Lu", "Lu", "Lu", "Lu", "Lu", "Lu", "Lu", "Lu", "Lu", "Lu", "Lu"], "cartesian_positions_angstrom": [[-1.555, 3.252, -16.716], [-3.975, 9.728, -16.18], [-11.472, 11.396, -16.72], [-7.299, 10.265, -16.041], [-4.738, 4.185, -16.152], [-2.548, 6.491, -15.535], [-10.048, 8.408, -16.464], [0.816, 5.426, -15.613], [-5.993, 7.166, -15.194], [4.214, 4.591, -15.686], [0.401, 2.808, -14.135], [-9.618, 10.513, -14.236], [-6.011, 9.426, -13.249], [-2.737, 9.237, -13.554], [-2.343, 3.473, -13.484], [-4.28, 5.71, -13.223], [-0.549, 6.553, -13.272], [-11.642, 7.938, -13.714], [-8.687, 7.672, -13.238], [3.058, 4.823, -12.294], [-11.131, 10.806, -11.729], [0.348, 4.63, -11.272], [-2.505, 6.615, -11.112], [-6.851, 5.276, -10.823], [-2.338, 3.468, -10.395], [-11.184, 7.717, -10.901], [-8.939, 6.774, -9.392], [0.287, 2.23, -9.375], [-9.008, 11.101, -9.509], [-0.168, 6.667, -9.163], [-4.731, 6.751, -9.26], [-8.899, 8.96, -7.89], [-4.47, 4.661, -7.731], [-4.506, 9.052, -7.861], [-0.005, -0.186, -7.868], [0.037, 4.358, -7.781], [-11.169, 8.936, -6.376], [-2.234, 8.936, -6.376], [-6.702, 8.936, -6.376], [2.234, 4.468, -6.376], [-2.234, 4.468, -6.376], [-6.702, 11.169, -4.653], [-2.234, 6.702, -4.653], [-6.702, 6.702, -4.653], [-11.169, 11.169, -4.653], [-2.234, 2.234, -4.653], [-8.936, 6.702, -2.929], [0.0, 6.702, -2.929], [-4.468, 6.702, -2.929], [-8.936, 11.169, -2.929], [0.0, 2.234, -2.929], [-8.936, 8.936, -1.464], [-4.468, 4.468, -1.464], [-4.468, 8.936, -1.464], [0.0, 0.0, -1.464], [0.0, 4.468, -1.464], [-11.169, 8.936, 0.0], [-2.234, 8.936, 0.0], [-6.702, 8.936, 0.0], [2.234, 4.468, 0.0], [-2.234, 4.468, 0.0], [-6.702, 11.169, 1.724], [-2.234, 6.702, 1.724], [-6.702, 6.702, 1.724], [-11.169, 11.169, 1.724], [-2.234, 2.234, 1.724], [-8.936, 6.702, 3.447], [0.0, 6.702, 3.447], [-4.468, 6.702, 3.447], [-8.936, 11.169, 3.447], [0.0, 2.234, 3.447], [-8.936, 8.936, 4.912], [-4.468, 4.468, 4.912], [-4.468, 8.936, 4.912], [0.0, 0.0, 4.912], [0.0, 4.468, 4.912], [-11.169, 8.936, 6.376], [-2.234, 8.936, 6.376], [-6.702, 8.936, 6.376], [2.234, 4.468, 6.376], [-2.234, 4.468, 6.376], [-6.822, 11.184, 8.047], [-2.306, 6.692, 8.086], [-6.736, 6.679, 8.119], [-11.223, 11.176, 8.06], [-2.133, 2.25, 8.211], [-9.057, 6.796, 9.706], [-4.467, 7.064, 9.831], [-9.015, 11.439, 9.841], [-0.06, 6.228, 9.756], [0.153, 1.88, 9.998], [-8.281, 9.116, 11.32], [-5.321, 9.198, 11.497], [-2.21, 7.063, 11.728], [0.304, 4.168, 11.927], [-2.774, 4.192, 11.883], [-12.955, 8.614, 12.419], [-1.736, 1.586, 12.179], [-7.071, 5.448, 12.583], [-10.132, 8.048, 13.584], [2.389, 3.117, 13.84], [-6.953, 8.151, 13.965], [-8.644, 10.541, 13.991], [-0.331, 6.187, 14.095], [-4.12, 7.17, 14.213], [0.067, 1.765, 14.344], [-5.213, 4.58, 15.052], [-2.182, 3.357, 14.611], [-3.83, 9.83, 15.577], [-6.979, 10.725, 16.326], [-10.929, 9.926, 16.088], [-9.296, 12.884, 16.203], [0.79, 4.481, 16.337], [-2.438, 6.308, 16.489], [-0.797, 2.141, 16.813], [-5.833, 7.35, 16.858], [-8.867, 7.974, 17.232], [-4.995, 9.72, 18.841], [-6.296, 4.433, 18.433], [-9.083, 10.747, 18.92], [1.038, 2.266, 19.169], [-3.166, 3.422, 17.951], [-11.042, 8.171, 19.487], [-7.315, 7.528, 19.822], [2.698, 5.016, 19.085], [-0.714, 5.471, 19.273], [-3.972, 6.542, 19.551], [-6.977, 10.22, 21.78], [-3.472, 9.103, 21.69], [-10.445, 10.513, 21.893], [-1.39, 2.988, 21.256], [-4.556, 3.693, 21.31], [-13.414, 8.89, 21.885], [-8.917, 7.651, 22.58], [1.145, 4.86, 22.154], [-2.234, 5.992, 22.454], [-5.72, 6.798, 22.651]]}}, {"contact_face": "(0001)", "contact_strains_percent": [3.7, -0.2], "area_angstrom2": 99.8, "formula": "Cd19Lu52Te48Zn20", "electron_barrier_eV": 0.43, "hole_barrier_eV": 1.05, "interface_energy_J_per_m2": -1.35, "depth_of_the_deepest_atom_whose_bonding_differs_from_the_bulks_angstrom": 5.0, "k_mesh": [4, 2, 1], "largest_force_eV_per_angstrom": 0.07, "relaxation_settled": true, "thickest_mixed_layer_angstrom": 4.9, "contact_atoms": 52, "contact_atoms_over_3.6_angstrom_from_the_semiconductors": 23, "structure_from_the_learned_potential": {"lattice_angstrom": [[4.468, 4.468, 0.0], [-13.403, 8.936, 0.0], [1.547, -1.951, 42.913]], "species": ["Lu", "Lu", "Lu", "Lu", "Lu", "Lu", "Lu", "Lu", "Lu", "Te", "Te", "Te", "Lu", "Lu", "Lu", "Lu", "Lu", "Lu", "Te", "Te", "Te", "Cd", "Cd", "Cd", "Cd", "Lu", "Lu", "Te", "Te", "Te", "Te", "Te", "Zn", "Zn", "Zn", "Zn", "Zn", "Te", "Te", "Te", "Te", "Te", "Cd", "Cd", "Cd", "Cd", "Cd", "Te", "Te", "Te", "Te", "Te", "Zn", "Zn", "Zn", "Zn", "Zn", "Te", "Te", "Te", "Te", "Te", "Cd", "Cd", "Cd", "Cd", "Cd", "Te", "Te", "Te", "Te", "Te", "Zn", "Zn", "Zn", "Zn", "Zn", "Te", "Te", "Te", "Te", "Te", "Cd", "Cd", "Cd", "Cd", "Cd", "Te", "Te", "Te", "Te", "Te", "Zn", "Zn", "Lu", "Lu", "Zn", "Te", "Zn", "Te", "Te", "Zn", "Te", "Lu", "Lu", "Lu", "Lu", "Lu", "Te", "Lu", "Te", "Te", "Lu", "Lu", "Lu", "Lu", "Lu", "Lu", "Lu", "Lu", "Lu", "Lu", "Lu", "Lu", "Lu", "Lu", "Lu", "Lu", "Lu", "Lu", "Lu", "Lu", "Lu", "Lu", "Lu", "Lu", "Lu", "Lu", "Lu"], "cartesian_positions_angstrom": [[-7.902, 12.118, -17.355], [1.908, 2.268, -17.301], [-4.043, 3.904, -17.262], [-0.545, 4.79, -17.205], [-9.12, 8.698, -17.239], [-3.12, 7.168, -17.113], [-6.615, 6.272, -17.154], [-5.583, 9.636, -17.14], [-1.572, 1.224, -16.93], [-0.006, 2.736, -14.901], [-9.792, 12.237, -14.89], [0.568, 6.498, -14.779], [-6.005, 4.244, -14.45], [-7.685, 10.108, -14.454], [-8.911, 6.826, -14.424], [-11.578, 9.318, -14.457], [-5.094, 7.772, -14.26], [-2.215, 4.618, -14.248], [-2.815, 6.867, -12.508], [-6.762, 6.194, -12.405], [-9.526, 8.987, -12.348], [-0.206, 0.534, -12.043], [-5.999, 10.32, -11.719], [1.338, 5.388, -11.747], [-1.346, 3.538, -11.523], [-11.038, 11.336, -11.32], [-2.408, 8.748, -10.018], [-0.116, 6.841, -9.433], [-8.769, 11.213, -9.438], [-8.907, 6.464, -9.295], [0.205, 2.322, -9.264], [-4.571, 6.691, -9.268], [-8.928, 8.937, -7.911], [-4.366, 4.509, -7.814], [-4.559, 8.831, -7.724], [0.005, -0.062, -7.851], [-0.008, 4.628, -7.839], [-11.169, 8.936, -6.376], [-2.234, 8.936, -6.376], [-6.702, 8.936, -6.376], [2.234, 4.468, -6.376], [-2.234, 4.468, -6.376], [-6.702, 11.169, -4.653], [-2.234, 6.702, -4.653], [-6.702, 6.702, -4.653], [-11.169, 11.169, -4.653], [-2.234, 2.234, -4.653], [-8.936, 6.702, -2.929], [0.0, 6.702, -2.929], [-4.468, 6.702, -2.929], [-8.936, 11.169, -2.929], [0.0, 2.234, -2.929], [-8.936, 8.936, -1.464], [-4.468, 4.468, -1.464], [-4.468, 8.936, -1.464], [0.0, 0.0, -1.464], [0.0, 4.468, -1.464], [-11.169, 8.936, 0.0], [-2.234, 8.936, 0.0], [-6.702, 8.936, 0.0], [2.234, 4.468, 0.0], [-2.234, 4.468, 0.0], [-6.702, 11.169, 1.724], [-2.234, 6.702, 1.724], [-6.702, 6.702, 1.724], [-11.169, 11.169, 1.724], [-2.234, 2.234, 1.724], [-8.936, 6.702, 3.447], [0.0, 6.702, 3.447], [-4.468, 6.702, 3.447], [-8.936, 11.169, 3.447], [0.0, 2.234, 3.447], [-8.936, 8.936, 4.912], [-4.468, 4.468, 4.912], [-4.468, 8.936, 4.912], [0.0, 0.0, 4.912], [0.0, 4.468, 4.912], [-11.169, 8.936, 6.376], [-2.234, 8.936, 6.376], [-6.702, 8.936, 6.376], [2.234, 4.468, 6.376], [-2.234, 4.468, 6.376], [-6.75, 11.134, 8.107], [-2.212, 6.733, 8.06], [-6.813, 6.718, 8.135], [-11.027, 11.187, 8.055], [-2.367, 2.215, 8.086], [-4.47, 6.376, 9.586], [0.043, 2.127, 9.632], [-9.068, 6.965, 9.907], [-0.061, 6.757, 9.961], [-8.884, 11.265, 9.979], [-0.475, 4.361, 10.677], [-12.564, 9.498, 11.594], [-9.512, 9.099, 11.967], [-4.157, 6.825, 12.327], [-7.532, 11.668, 12.434], [-6.58, 8.554, 12.488], [-9.196, 6.176, 12.517], [-6.605, 4.764, 12.572], [-2.443, 4.295, 12.623], [-0.177, 6.695, 12.782], [2.877, 4.502, 12.783], [-12.698, 9.013, 14.613], [-2.474, 1.88, 14.882], [-7.467, 6.805, 14.824], [-6.526, 10.457, 14.851], [-4.914, 4.195, 15.01], [-9.649, 9.182, 15.078], [-1.449, 5.36, 15.184], [0.503, 3.035, 15.344], [-3.962, 7.268, 15.373], [-10.311, 11.402, 17.24], [-4.47, 9.665, 17.524], [-11.341, 7.834, 17.625], [-7.912, 8.803, 17.646], [-2.998, 3.769, 17.771], [-5.569, 6.233, 17.734], [-0.461, 1.343, 17.766], [0.612, 4.929, 17.809], [-1.948, 7.333, 17.792], [-1.479, 5.283, 20.387], [-2.45, 1.84, 20.463], [-4.027, 7.746, 20.329], [-4.99, 4.284, 20.422], [-6.455, 10.249, 20.303], [-7.548, 6.757, 20.31], [-8.977, 12.666, 20.295], [-9.989, 9.325, 20.238], [1.041, 2.809, 20.343], [-2.971, 3.914, 23.039], [0.495, 4.842, 23.067], [-5.478, 6.351, 23.022], [-1.976, 7.299, 23.057], [-7.947, 8.791, 22.942], [-4.407, 9.761, 22.96], [-10.366, 11.33, 23.06], [-11.414, 7.81, 23.009], [-0.421, 1.326, 23.095]]}, "structure_relaxed_in_r2scan": {"lattice_angstrom": [[4.468, 4.468, 0.0], [-13.403, 8.936, 0.0], [1.501, -1.905, 43.016]], "species": ["Lu", "Lu", "Lu", "Lu", "Lu", "Lu", "Lu", "Lu", "Lu", "Te", "Te", "Te", "Lu", "Lu", "Lu", "Lu", "Lu", "Lu", "Te", "Te", "Te", "Cd", "Cd", "Cd", "Cd", "Lu", "Lu", "Te", "Te", "Te", "Te", "Te", "Zn", "Zn", "Zn", "Zn", "Zn", "Te", "Te", "Te", "Te", "Te", "Cd", "Cd", "Cd", "Cd", "Cd", "Te", "Te", "Te", "Te", "Te", "Zn", "Zn", "Zn", "Zn", "Zn", "Te", "Te", "Te", "Te", "Te", "Cd", "Cd", "Cd", "Cd", "Cd", "Te", "Te", "Te", "Te", "Te", "Zn", "Zn", "Zn", "Zn", "Zn", "Te", "Te", "Te", "Te", "Te", "Cd", "Cd", "Cd", "Cd", "Cd", "Te", "Te", "Te", "Te", "Te", "Zn", "Zn", "Lu", "Lu", "Zn", "Te", "Zn", "Te", "Te", "Zn", "Te", "Lu", "Lu", "Lu", "Lu", "Lu", "Te", "Lu", "Te", "Te", "Lu", "Lu", "Lu", "Lu", "Lu", "Lu", "Lu", "Lu", "Lu", "Lu", "Lu", "Lu", "Lu", "Lu", "Lu", "Lu", "Lu", "Lu", "Lu", "Lu", "Lu", "Lu", "Lu", "Lu", "Lu", "Lu", "Lu"], "cartesian_positions_angstrom": [[-7.88, 12.08, -17.347], [2.006, 2.165, -17.322], [-4.008, 3.854, -17.281], [-0.537, 4.819, -17.246], [-9.094, 8.573, -17.329], [-3.132, 7.11, -17.196], [-6.641, 6.109, -17.192], [-5.623, 9.506, -17.178], [-1.507, 1.202, -16.988], [0.031, 2.776, -15.024], [-9.806, 12.276, -14.833], [0.656, 6.482, -14.698], [-5.992, 4.088, -14.483], [-7.759, 10.06, -14.498], [-9.084, 6.759, -14.466], [-11.655, 9.312, -14.422], [-5.059, 7.724, -14.324], [-2.157, 4.644, -14.278], [-2.849, 6.816, -12.476], [-6.82, 6.146, -12.545], [-9.553, 8.991, -12.349], [-0.268, 0.62, -12.008], [-6.124, 10.319, -11.769], [1.282, 5.424, -11.76], [-1.159, 3.525, -11.56], [-11.078, 11.327, -11.263], [-2.449, 8.758, -10.11], [-0.115, 6.883, -9.444], [-8.764, 11.218, -9.437], [-8.906, 6.489, -9.343], [0.219, 2.324, -9.18], [-4.615, 6.734, -9.273], [-8.931, 8.931, -7.93], [-4.372, 4.558, -7.825], [-4.562, 8.883, -7.743], [0.003, -0.079, -7.841], [-0.008, 4.673, -7.839], [-11.169, 8.936, -6.376], [-2.234, 8.936, -6.376], [-6.702, 8.936, -6.376], [2.234, 4.468, -6.376], [-2.234, 4.468, -6.376], [-6.702, 11.169, -4.653], [-2.234, 6.702, -4.653], [-6.702, 6.702, -4.653], [-11.169, 11.169, -4.653], [-2.234, 2.234, -4.653], [-8.936, 6.702, -2.929], [0.0, 6.702, -2.929], [-4.468, 6.702, -2.929], [-8.936, 11.169, -2.929], [0.0, 2.234, -2.929], [-8.936, 8.936, -1.464], [-4.468, 4.468, -1.464], [-4.468, 8.936, -1.464], [0.0, 0.0, -1.464], [0.0, 4.468, -1.464], [-11.169, 8.936, 0.0], [-2.234, 8.936, 0.0], [-6.702, 8.936, 0.0], [2.234, 4.468, 0.0], [-2.234, 4.468, 0.0], [-6.702, 11.169, 1.724], [-2.234, 6.702, 1.724], [-6.702, 6.702, 1.724], [-11.169, 11.169, 1.724], [-2.234, 2.234, 1.724], [-8.936, 6.702, 3.447], [0.0, 6.702, 3.447], [-4.468, 6.702, 3.447], [-8.936, 11.169, 3.447], [0.0, 2.234, 3.447], [-8.936, 8.936, 4.912], [-4.468, 4.468, 4.912], [-4.468, 8.936, 4.912], [0.0, 0.0, 4.912], [0.0, 4.468, 4.912], [-11.169, 8.936, 6.376], [-2.234, 8.936, 6.376], [-6.702, 8.936, 6.376], [2.234, 4.468, 6.376], [-2.234, 4.468, 6.376], [-6.769, 11.122, 8.13], [-2.199, 6.733, 8.074], [-6.818, 6.725, 8.155], [-11.045, 11.191, 8.07], [-2.355, 2.212, 8.101], [-4.458, 6.446, 9.588], [0.039, 2.165, 9.664], [-9.068, 6.981, 9.886], [-0.057, 6.761, 9.962], [-8.905, 11.264, 9.976], [-0.492, 4.388, 10.741], [-12.564, 9.557, 11.628], [-9.469, 9.115, 11.994], [-4.134, 6.84, 12.364], [-7.59, 11.71, 12.429], [-6.565, 8.525, 12.48], [-9.147, 6.136, 12.468], [-6.554, 4.744, 12.513], [-2.467, 4.267, 12.655], [-0.248, 6.679, 12.805], [2.89, 4.471, 12.757], [-12.715, 9.023, 14.648], [-2.503, 1.818, 14.892], [-7.469, 6.745, 14.803], [-6.523, 10.433, 14.808], [-4.94, 4.16, 15.042], [-9.687, 9.132, 15.113], [-1.516, 5.301, 15.239], [0.567, 3.055, 15.351], [-3.897, 7.413, 15.35], [-10.258, 11.458, 17.16], [-4.465, 9.653, 17.523], [-11.312, 7.816, 17.629], [-7.908, 8.828, 17.665], [-3.04, 3.708, 17.801], [-5.5, 6.243, 17.684], [-0.429, 1.381, 17.752], [0.653, 4.897, 17.841], [-1.956, 7.324, 17.794], [-1.475, 5.276, 20.373], [-2.458, 1.81, 20.524], [-4.044, 7.747, 20.354], [-5.016, 4.268, 20.441], [-6.462, 10.258, 20.34], [-7.533, 6.75, 20.332], [-9.011, 12.666, 20.329], [-9.974, 9.316, 20.302], [1.025, 2.783, 20.425], [-2.978, 3.877, 23.068], [0.478, 4.829, 23.074], [-5.478, 6.306, 23.049], [-2.018, 7.281, 23.049], [-7.944, 8.767, 22.963], [-4.456, 9.749, 22.998], [-10.372, 11.309, 23.141], [-11.399, 7.81, 23.034], [-0.441, 1.342, 23.131]]}}], "notes_on_the_results": {"notes": ["in cells 1, 2 and 3 the two interfaces together are rich in the semiconductor's anions, as the search could choose among a face's endings and add atoms; a real contact with fewer to draw on could have another barrier", "at electron barriers under 0.16 eV the Fermi level is inside r²SCAN's own conduction band, whose electrons may hold the barrier up", "in all of its cells the two crystals have mixed, so the interface isn't abrupt: the barrier there is that of the mixed layer found, and not of the contact's own crystal and face, and the interface energy includes the heat of that reaction, as far as this thin cell and short search let it go", "the search could add or remove atoms at the chemical potentials given, as if from a reservoir, and the interface energy includes what that gained; had the two crystals been their only source, with pure elements left over or the alloy's proportions shifted, the same cells would give −1.06 J/m², or less if those elements reacted in turn", "along (001) this ordered alloy is a stack of pure planes, and the search tried only three of each face's four endings, so which parent compound's layer meets the contact, and a surplus of up to a plane, may come from that limit or from only a slight preference"]}, "run_times": ["structure search with the learned potential PET-MAD, 4 runs (137 to 180 atoms): 549 to 946 s each on 16 vCPUs (AMD EPYC).", "r²SCAN relaxation in our DFT code (164 atoms): 2,364 s on 60 vCPUs (Intel Xeon).", "r²SCAN single point in our DFT code, 3 runs (137 to 164 atoms): 256 to 788 s each on 60 vCPUs (AMD EPYC, Intel Xeon).", "r²SCAN relaxation in our DFT code, 2 runs (137 to 139 atoms): 2,965 to 3,064 s each on 16 vCPUs (AMD EPYC)."]}